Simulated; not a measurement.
{"formula": "Rb2CaBe2Se4", "space_group": "C2/m", "property": "orbital make-up of the electronic states", "method": {"name": "r²SCAN+rVV10, with Löwdin's projections of the states", "program": "our DFT code", "known_error": "In our tests on 61 crystals, our DFT code and VASP agreed within 0.05 eV on a centre and 1 point on a share nine times in ten, but another choice of orbitals often changes a share by 10 to 60% of itself, and typically moves a centre by 0.1 eV, or by 0.3 for an early metal's d and 0.7 for a metal's p."}, "notes": ["Our DFT code projects the states on free atoms' orbitals, made orthogonal by Löwdin's method, and our own script averages over energy, so counts and shares are approximate.", "A shell's centre is the mean energy of the middle 80% of its filled states, over all its element's atoms, and its marks are the means around their 10% and 90% points. Its count includes its share of the bonds, so a formally empty shell has one too.", "Energies are from the valence-band top, and states are counted down to −17 eV. A shell may have gaps between its marks, so its centre is a mean and needn't be a level. Weight in a distant band can pull a mark far out, and the centre too.", "The shares of the highest filled and the lowest empty state are means over any states that are degenerate with them. Those within 0.3 eV can differ, since a flatter band nearby can outweigh that state.", "The empty d shell of Ca is projected on for the shares, and not for the counts.", "The d shell of Ca is wide enough to take in part of the neighbours' states, so its weight in the filled states can be too high.", "These states are calculated without spin–orbit coupling, which would split Rb 4p and Se 4p.", "The remaining notes are on the crystal's structure and ground state.", "The gap in r²SCAN+rVV10 is typically 20 to 30% too narrow, by our tests."], "caution": "Some of these results are doubtful; see the notes after them.", "values": {"filled_shells": {"Rb 4p": {"electrons_per_atom": 6.0, "centre_eV": -11.02, "lower_mark_eV": -11.5, "upper_mark_eV": -10.9}, "Se 4p": {"electrons_per_atom": 4.9, "centre_eV": -2.05, "lower_mark_eV": -4.2, "upper_mark_eV": -0.7}}, "shares_within_0.3_eV_of_the_valence_band_top_percent": {"Se 4p": 96, "Ca 3d": 1, "the rest": 3}, "shares_within_0.3_eV_of_the_conduction_band_bottom_percent": {"Ca 3d": 11, "Se 4p": 3, "the rest": 86}, "shares_of_the_highest_filled_state_percent": {"Se 4p": 98, "the rest": 2}, "shares_of_the_lowest_empty_state_percent": {"Ca 3d": 7, "the rest": 93}}, "structure": {"cell": {"a": 15.325, "b": 3.958, "c": 8.004, "beta": 110.07}, "sites": [["Rb", "4i", 0.1291, 0, 0.5362], ["Ca", "2a", 0, 0, 0], ["Be", "4i", 0.3256, 0, 0.0322], ["Se", "4i", 0.2076, 0, 0.1472], ["Se", "4i", 0.4655, 0, 0.2285]], "relaxed_in": "r²SCAN+rVV10", "starting_structure": "a calculated one from the Alexandria database"}, "ground_state": {"method": "r²SCAN+rVV10", "program": "our DFT code", "energy_above_hull_meV_per_atom": 35, "magnetic_order": "none"}, "notes_on_the_results": {"notes": ["The highest energy at which Rb 4p holds most of the states is −10.66 eV, and the next band begins 5.70 eV above that.", "The rest of the states lies in shells that aren't named, such as most elements' outer s, or in no orbital, as between the atoms. At the conduction-band bottom it is so large that the named shells are a poor description. Most metals' empty p shells aren't projected on, so their neighbours' counts and shares take in part of that weight."]}, "run_times": {"this_property": ["Our DFT code, r²SCAN+rVV10 single point with density of states, 2 runs (9 atoms, 196 k-points, 1,800-point k-mesh for the density of states): 43 to 58 s each on 16 vCPUs (Intel Xeon).", "Of these, the runs added for the analysis of the shells (methods run: r²SCAN+rVV10) used 15 vCPU-minutes.", "Of these, the runs added for the analysis of the band edges (methods run: r²SCAN+rVV10) used 11 vCPU-minutes.", "A calculation may also rest on runs that weren't added for it."]}}